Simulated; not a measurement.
{"step": "SiHF3* → SiHF2* + F*", "face": "Rh(111)", "about": "Part of a network of reactions for the thermal atomic layer deposition of Rh on itself. The slab was cut from the crystal at rev-vdW-DF2's lattice (a = 3.811 Å), and is 6.6 Å thick, with its lowest 50% of atoms held. In rev-vdW-DF2's tests of this slab with Cl, CO and an adatom, a finer k-mesh than the energies' moved an energy of adsorption by up to 0.01 eV (0.6%), a wider cell (where the site was the same) by 0.04 eV (2.1%), and more held layers by 0.06 eV (3.0%), where the percentages are of those energies' mean size. The clean slab has no moment in rev-vdW-DF2, but r²SCAN+rVV10 has a magnetic state that is 3 meV an atom lower, which isn't used.", "method": "Plane-wave PAW DFT in our DFT code. rev-vdW-DF2 made the structures and vibrations, from starts that learned potentials proposed, and r²SCAN+rVV10, optB88-vdW and RPBE are single points on those structures. optB88-vdW is close kin to rev-vdW-DF2, so their agreement shows little, and RPBE has no dispersion, so it binds large fragments too weakly. A star marks what is adsorbed. Each fragment is alone in its cell on a clean face, where a film that grows is crowded and rough. Energies are electronic, with no zero-point energy unless they say so. The slab is Rh64, with its lowest 32 atoms held, in a cell of 1.01 nm² by 25 Å, with a dipole correction. Its k-mesh is 2×2 shifted for structures and 3×3 shifted for energies, which are extrapolated from a Gaussian smearing of 0.2 eV. Each energy had a search for lower electronic states. rev-vdW-DF2's also tested for a magnet, and the other methods have spin only where it found one. Wavenumbers are with the slab held still, so by the reduced mass the stretch of a bond to one of its atoms is too low, by up to about half where that atom is much the lighter. Reactants and products are each at their lowest found, and apart, from runs that aren't among those timed here. For a metal complex that any cycle doses, a whole silane, H2, O2, O3 and N2O, that is only among the forms in which it lands from the gas. Free molecules and solids were relaxed in rev-vdW-DF2 too, in cells and meshes of their own, and each method has one cutoff for them and the slab. Atoms count as bonded within 1.22 times the sum of their covalent radii plus 0.1 Å, and hollows of different stacking aren't told apart.", "search": "The learned potential PET-MAD began 18 scans and 40 guesses with the bonds half made, and refined the lowest. Another learned potential climbed from 32 copies of the lowest tops. DFT tried 1 of the lowest paths, and a lower one may exist. Moves between sites and conformers are taken to be faster than the step. One calculator jumped between all these structures, which is the likely cause of any warning on its trajectory's energy.", "known_errors": ["Against 15 barriers of small molecules on Ru, Rh, Ir and NiAl, derived from measurements (three are those of functionals that match molecular beams, one of them RPBE), the mean absolute error was 0.41 eV (46% of the mean size) in rev-vdW-DF2, 0.50 (55%) in r²SCAN+rVV10, 0.35 (39%) in optB88-vdW and 0.16 (18%) in RPBE. On average rev-vdW-DF2 put the 7 from the gas 0.56 eV (77%) too low, the 5 splittings on the surface 0.29 eV (31%) too low and the 3 recombinations 0.28 eV (22%) too high. In rev-vdW-DF2, 29 differences between them of over 0.2 eV (0.87 on average) were 58% off, and 86% had the right sign. So rev-vdW-DF2 missed our pass mark (0.2 eV and 25%, with differences under 50% off and 85% right in sign). RPBE met it. Trends between faces are barely tested. No measured case had a halogen, a precursor or a large ligand, or was on Mo or a silicide.", "A random 162 steps were searched again on PET-MAD alone, about three times as hard and from another seed. In rev-vdW-DF2 its top was over 0.1 eV lower (about 14% of a typical barrier) in 24, and that much higher in 11. Only 10 of the lower ones were converged saddles that lead to the products, and those were at most 0.5 eV lower.", "As a test of the program alone, VASP made r²SCAN+rVV10 single points on the same structures for 1099 steps of smaller fragments without spin. Its barriers differed from our DFT code's by a mean 0.004 eV (0.6% of their mean size), and by at most 0.03."], "outcome": "The top is a saddle that was converged on DFT's forces, with a negative curvature along its mode. DFT relaxations from its two sides gave the structures before and after it. Those could stop at 0.05 eV/Å, so either may be a shelf and no true minimum. It's the highest point of a path of several stages, not all of which DFT followed. The reactants are still whole on both sides of this saddle, so it only changes how they're bound. A further search went on from there towards the products, and its top lies 0.61 eV lower in rev-vdW-DF2, though that is no converged saddle.", "top_above_the_reactants_eV": {"rev-vdW-DF2": 0.86, "r²SCAN+rVV10": 0.76, "optB88-vdW": 0.88, "RPBE": 1.21, "range": "0.45 eV, 49% of their mean size (0.12 eV without RPBE)"}, "top_above_the_free_molecule_eV": {"rev-vdW-DF2": 0.65, "r²SCAN+rVV10": 0.42, "optB88-vdW": 0.58, "RPBE": 1.36, "range": "0.94 eV, 125% of their mean size (0.23 eV without RPBE)", "signs": "agree"}, "reaction_energy_eV": {"rev-vdW-DF2": 0.69, "r²SCAN+rVV10": 0.51, "optB88-vdW": 0.73, "RPBE": 1.06, "range": "0.55 eV, 74% of their mean size (0.22 eV without RPBE)", "signs": "agree"}, "rates": {"about": "By transition-state theory, at kT/h over the highest in free energy of the top and the two sides, with no tunnelling, diffusion or count of equivalent paths. Where two fragments meet, a constant is per site, and is to be multiplied by both coverages. The adsorbate's atoms vibrate harmonically on a rigid slab, with imaginary modes and those under 50 cm⁻¹ raised to that, which understates the entropy of what is loosely bound.", "°C": [200, 300, 400], "forward": {"rev-vdW-DF2_zero_point_change_to_the_top_eV": -0.04, "rev-vdW-DF2_prefactor_over_the_top_at_300_°C_per_s": "6.7e+11", "log10_rate_constant_per_s": {"rev-vdW-DF2": [3.0, 4.6, 5.7], "r²SCAN+rVV10": [4.1, 5.4, 6.4], "optB88-vdW": [2.8, 4.4, 5.5], "RPBE": [-0.8, 1.5, 3.0], "range": [4.9, 3.9, 3.4], "range_without_RPBE": [1.3, 1.0, 0.9]}}, "backward": {"rev-vdW-DF2_zero_point_change_to_the_top_eV": 0.02, "rev-vdW-DF2_prefactor_over_the_top_at_300_°C_per_s": "2.7e+12", "log10_rate_constant_per_s": {"rev-vdW-DF2": [10.4, 10.7, 11.0], "r²SCAN+rVV10": [9.5, 10.0, 10.4], "optB88-vdW": [10.6, 10.9, 11.1], "RPBE": [10.5, 10.8, 11.1], "range": [1.1, 0.9, 0.7], "range_without_RPBE": [1.1, 0.9, 0.7]}}, "from_the_gas": {"about": "Of an ideal gas that is trapped at every collision, and then either leaves or takes this step, on 15 sites a nm².", "collisions_per_site_and_s_at_10_Pa": [8700.0, 7900.0, 7300.0], "log10_chance_per_collision": {"rev-vdW-DF2": [-10.3, -8.9, -7.9], "r²SCAN+rVV10": [-7.9, -6.9, -6.2], "optB88-vdW": [-9.6, -8.3, -7.4], "RPBE": [-17.8, -15.2, -13.3], "range": [9.9, 8.3, 7.1], "range_without_RPBE": [2.4, 2.0, 1.7]}}}, "in_rev-vdW-DF2": {"apart": {"SiHF3*": "no bond to the slab", "F*": "F to 3 Rh", "SiHF2*": "Si to 1 Rh"}, "along_the_path": {"before": {"eV_against_the_top_on_the_structures_mesh": -0.84, "parting_F1–Si2_Å": 1.59, "bonded": "no bond to the slab"}, "top": {"eV_against_the_top_on_the_structures_mesh": 0.0, "parting_F1–Si2_Å": 1.69, "bonded": "F to 1 Rh; Si to 1 Rh"}, "after": {"eV_against_the_top_on_the_structures_mesh": -0.19, "parting_F1–Si2_Å": 1.79, "bonded": "F to 1 Rh (×2); Si to 2 Rh"}}, "at_the_top": {"bonds_to_the_slab_Å": {"F1–Rh(s)": [2.27], "Si2–Rh(s)": [2.74]}, "own_bonds_Å": {"F1–Si2": 1.69, "Si2–H3": 1.48, "Si2–F4": 1.66, "Si2–F5": 1.61}, "bader_charge_e": -0.26, "bader_charges_e": {"F1": -0.84, "Si2": 2.9, "H3": -0.62, "F4": -0.85, "F5": -0.85}, "work_function_eV": {"clean": 5.43, "with_it": 5.65}, "d_band_centre_of_the_bonded_atoms_when_clean_eV": -1.77, "largest_move_of_a_slab_atom_Å": 0.08, "wavenumbers_cm-1": "132i 24 41 55 61 124 240 322 338 554 705 750 834 976 2211", "structure_Å": "F1 0.00 0.00 2.26; Si2 0.59 1.52 2.70; H3 1.39 1.00 3.83; F4 1.45 2.92 2.49; F5 -0.82 2.16 3.13; Rh(s) -0.16 -0.27 0.01; Rh(s) 1.18 2.06 0.08"}}, "notes": ["SiHF3* is taken as it lands from the gas, with no full bond from its Si to the slab. A form with one may be much lower, and may be the one in which it lands on another face.", "In RPBE the reactant lies above the free molecule at this structure, so that method's rates here mean little."], "doubts": ["Some of these results are doubtful; see the notes after them."], "notes_on_the_results": {"doubts": ["On PET-MAD the molecule broke as it landed in 72 of 112 tries, so it probably also has a faster way to split than this one."]}, "run_times": ["a search for a fragment's poses with the learned potential PET-MAD (69 atoms): 508 s on 16 vCPUs (Intel Xeon).", "a search for a step's saddles with the learned potential PET-MAD, 2 runs (69 atoms): 689 to 1,485 s each on 16 vCPUs (Intel Xeon).", "rev-vdW-DF2 search for a saddle and its ends in our DFT code, with the learned potential PET-MAD choosing the steps, 3 runs (69 atoms): 449 to 3,333 s each on 16 vCPUs (AMD EPYC, Intel Xeon).", "rev-vdW-DF2 relaxation of a slab in our DFT code (64 atoms): 27 s on 16 vCPUs (AMD EPYC).", "rev-vdW-DF2 single point on a slab in our DFT code, with a search for lower electronic states, 3 runs (64 to 69 atoms): 18 to 297 s each on 16 vCPUs (AMD EPYC).", "r²SCAN+rVV10 single point on a slab in our DFT code, with a search for lower electronic states, 2 runs (64 to 69 atoms): 101 to 210 s each on 16 vCPUs (AMD EPYC, Intel Xeon).", "optB88-vdW single point on a slab in our DFT code, with a search for lower electronic states, 2 runs (64 to 69 atoms): 40 to 73 s each on 16 vCPUs (AMD EPYC, Intel Xeon).", "RPBE single point on a slab in our DFT code, with a search for lower electronic states, 2 runs (64 to 69 atoms): 29 to 119 s each on 16 vCPUs (AMD EPYC, Intel Xeon).", "searches for saddles and their ends with a learned potential, and not DFT (69 atoms): 6 s on one shared H100.", "rev-vdW-DF2 force constants of an adsorbate by finite differences in our DFT code (69 atoms): 526 s on 16 vCPUs (Intel Xeon)."]}